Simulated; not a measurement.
{"formula": "Ce3Rh4Si4", "space_group": "Immm", "property": "phonon-limited electrical resistivity", "method": {"name": "An attempt at harmonic phonons and their coupling to each spin's electrons by linear response in PBEsol, without spin–orbit coupling", "program": "dft", "known_error": "It leaves out magnons and disorder of the spins, and in our tests it gave 0.24 to 0.79 times the measured resistivities of seven magnets that are ordered at 300 K, and Fe's current a polarisation of 21%, against 77% measured in a film (arXiv:2412.20531), but no crystal in those tests has f electrons among its bands."}, "notes": ["It's in PBEsol since we don't run r²SCAN's linear response on magnets.", "The remaining notes are on the crystal's structure and ground state.", "r²SCAN leaves the 4f electron of trivalent Ce at the Fermi level, which can make an insulator a metal. A partly filled 4f shell has several states in r²SCAN, and a calculation can end in one that is up to 0.1 eV per atom above the lowest.", "r²SCAN can give a metal moments that are too large, or that the real one lacks, and can choose the wrong order."], "caution": "Some of these results are doubtful; see the notes after them.", "structure": {"cell": {"a": 4.046, "b": 4.165, "c": 24.442}, "sites": [["Ce", "2a", 0, 0, 0], ["Ce", "4j", 0.5, 0, 0.3557], ["Rh", "4i", 0, 0, 0.2499], ["Rh", "4j", 0.5, 0, 0.0995], ["Si", "4i", 0, 0, 0.4516], ["Si", "4j", 0.5, 0, 0.1986]], "relaxed_in": "r²SCAN", "starting_structure": "a calculated one from the Materials Project"}, "values": {"resistivity_300K_microohm_cm": null}, "ground_state": {"method": "r²SCAN", "program": "dft", "energy_above_hull_meV_per_atom": 3, "magnetic_order": "ferromagnetic", "kind_of_order_is_decided_in_this_method": false}, "notes_on_the_results": {"notes": ["No value is given. PBEsol loses or turns 70% of its moments, so the response would be of another state than the ground state's. Either state may be the real one. PBEsol treats the f electrons of Ce as ordinary band electrons, which is wrong where they are nearly localised.", "Its moments change by 53% with the smearing and k-points of the linear response, so they are too fragile for it.", "The run wasn't on the structure given, but on the one to which it relaxes again in PBEsol.", "The remaining notes are on the crystal's structure and ground state.", "The magnetic order is undecided, since the lowest states are too close to rank with confidence."]}, "run_times": {"this_property": ["PBEsol single point (11 atoms, 49 k-points, spin-polarised): 15 s on 4 vCPUs (Intel Xeon).", "PBEsol single point (11 atoms, 560 k-points, spin-polarised): 31 s on 16 vCPUs (Intel Xeon).", "PBEsol relaxation (11 atoms, 200 k-points, spin-polarised, 6 steps): 22 s on 16 vCPUs (Intel Xeon).", "PBEsol DFPT electron–phonon coupling with its ground state and Boltzmann resistivity, stopped early after an imaginary phonon (11 atoms, 243 k-points, 9-point q-mesh, spin-polarised): 60 min on 60 vCPUs (Intel Xeon).", "Together these used 60 vCPU-hours."]}}